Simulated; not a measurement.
{"material": "TiAl₂ on Si(001)", "family": "metallic compounds on silicon and germanium", "design": {"semiconductor": "Si", "face": "(001)", "contact": "TiAl2"}, "name": "TiAl₂ on Si(001)", "semiconductor": "Si", "semiconductor_face": "(001)", "contact": "TiAl2", "contact_structure": "relaxed from COD 1528043", "contact_space_group": "Cmmm", "spin": "none, so any magnetic order is left out", "terminating_element": null, "segregated_element": null, "method": "Periodic cells of alternating semiconductor and contact, each with two interfaces and its own orientation of the contact, which takes the strain. The learned potential PET-MAD chose each cell's endings and arrangement. Our DFT code then relaxed all but the semiconductor's middle in r²SCAN (PAW, 480 eV). A barrier joins r²SCAN's Fermi level to the bulk's HSE06 band edges through the electrostatic potential in that middle, with spin–orbit coupling in the valence edge. It and the interface energy are means of the cell's two interfaces. The interface energy is against the bulk semiconductor and the strained contact, whose strain energy is the learned potential's, at the chemical potentials given, and against the pure element for any added atoms. A relaxation has settled once its forces are under 0.12 eV/Å and the next step promises under 0.03 eV, or once they are under 0.35 eV/Å and two steps have gained under 0.03 eV.", "check_against_measurements": {"summary": "This method failed its comparison with measurements on such contacts. Against published barriers of 12 compound contacts on Si and Ge, half of them sputtered nitrides and most with one reading, it was 0.30 eV off (root mean square). The difference between two contacts was 0.36 eV off, which is worse than the 0.26 eV of predicting none, and had the right sign in only 7 of 18 pairs that differ by 0.2 eV or more. Three of the nitrides, including the worst miss, had an amorphous layer at the interface, which the calculation lacks, but it fails without them too. SiGe and interface energies are unchecked. So these values are this method's, and aren't known to be a real contact's.", "properties": {}}, "notes": ["every interface is clean and at 0 K; the search lets the outer 3 to 4 Å of each crystal mix, which for a reactive metal can take up most or all of the contact, as that may be only 11 Å thick", "the search is short and can miss the lowest arrangement, and the barriers have no image lowering or band bending", "the k-mesh is shifted to leave out the zone's centre, so states at a band's very edge aren't sampled; a negative barrier means that the Fermi level lies in the band, and its size is rough", "VASP supplied the band edges' small steps from the k-mesh to the true extrema, and the spin–orbit shift"], "caution": "Some of these results are doubtful; see the notes after them.", "electron_barrier_eV": 0.23, "hole_barrier_eV": 0.89, "hse06_band_gap_eV": 1.12, "interface_energy_J_per_m2": 0.93, "values_are": "means over the cells", "cells_without_a_result": 0, "barrier_standard_error_eV": 0.07, "barrier_standard_error_is": "from these cells' scatter", "chemical_potentials_against_the_elements_eV": {"Si": 0.0, "Ti": -0.71, "Al": -0.36}, "cells": [{"contact_face": "(010)", "contact_strains_percent": [-1.7, -3.6], "area_angstrom2": 59.2, "formula": "Al40Si72Ti24", "electron_barrier_eV": 0.09, "hole_barrier_eV": 1.03, "interface_energy_J_per_m2": 0.86, "k_mesh": [4, 4, 1], "largest_force_eV_per_angstrom": 0.044, "relaxation_settled": true, "thickest_mixed_layer_angstrom": 0.0, "contact_atoms": 64, "contact_atoms_over_3.6_angstrom_from_the_semiconductors": 48, "structure_from_the_learned_potential": {"lattice_angstrom": [[7.693, 0.0, 0.0], [0.0, 7.693, 0.0], [-1.927, -1.942, 40.728]], "species": ["Ti", "Ti", "Ti", "Ti", "Al", "Al", "Al", "Al", "Al", "Al", "Al", "Al", "Ti", "Ti", "Ti", "Ti", "Si", "Si", "Si", "Si", "Si", "Si", "Si", "Si", "Si", "Si", "Si", "Si", "Si", "Si", "Si", "Si", "Si", "Si", "Si", "Si", "Si", "Si", "Si", "Si", "Si", "Si", "Si", "Si", "Si", "Si", "Si", "Si", "Si", "Si", "Si", "Si", "Si", "Si", "Si", "Si", "Si", "Si", "Si", "Si", "Si", "Si", "Si", "Si", "Si", "Si", "Si", "Si", "Si", "Si", "Si", "Si", "Si", "Si", "Si", "Si", "Si", "Si", "Si", "Si", "Si", "Si", "Si", "Si", "Si", "Si", "Si", "Si", "Ti", "Ti", "Ti", "Ti", "Al", "Al", "Al", "Al", "Al", "Al", "Al", "Al", "Ti", "Ti", "Ti", "Ti", "Al", "Al", "Al", "Al", "Al", "Al", "Al", "Al", "Ti", "Ti", "Ti", "Ti", "Al", "Al", "Al", "Al", "Al", "Al", "Al", "Al", "Ti", "Ti", "Ti", "Ti", "Al", "Al", "Al", "Al", "Al", "Al", "Al", "Al"], "cartesian_positions_angstrom": [[5.779, 5.774, -15.355], [5.779, 1.928, -15.355], [1.932, 1.928, -15.355], [1.932, 5.774, -15.355], [0.008, 7.698, -15.228], [3.855, 7.698, -15.228], [3.855, 3.852, -15.228], [0.008, 3.852, -15.228], [5.778, 3.852, -13.278], [5.778, 7.699, -13.278], [1.931, 3.852, -13.278], [1.931, 7.699, -13.278], [3.855, 5.775, -13.157], [3.855, 1.929, -13.157], [0.009, 5.775, -13.157], [0.008, 1.929, -13.157], [3.858, 3.852, -11.52], [0.012, 7.698, -11.52], [3.858, 7.698, -11.52], [0.012, 3.852, -11.52], [7.695, 5.775, -10.193], [3.849, 5.775, -10.193], [7.695, 1.929, -10.193], [3.85, 1.929, -10.193], [5.772, 5.775, -8.845], [1.926, 5.774, -8.846], [5.772, 1.928, -8.846], [1.926, 1.928, -8.849], [5.773, 7.697, -7.483], [1.924, 7.697, -7.486], [5.773, 3.85, -7.483], [1.925, 3.849, -7.486], [3.847, 3.848, -6.123], [3.847, 0.0, -6.123], [0.004, 3.848, -6.121], [0.004, 0.001, -6.121], [3.846, 5.77, -4.76], [3.846, 1.923, -4.76], [0.0, 5.77, -4.76], [0.0, 1.923, -4.76], [5.77, 1.923, -3.4], [5.77, 5.77, -3.4], [1.923, 1.923, -3.4], [1.923, 5.77, -3.4], [5.77, 3.846, -2.04], [5.77, 7.693, -2.04], [1.923, 3.846, -2.04], [1.923, 7.693, -2.04], [0.0, 0.0, -0.68], [0.0, 3.846, -0.68], [3.846, 0.0, -0.68], [3.846, 3.846, -0.68], [0.0, 1.923, 0.68], [0.0, 5.77, 0.68], [3.846, 1.923, 0.68], [3.846, 5.77, 0.68], [1.923, 5.77, 2.04], [1.923, 1.923, 2.04], [5.77, 5.77, 2.04], [5.77, 1.923, 2.04], [1.923, 7.693, 3.4], [1.923, 3.846, 3.4], [5.77, 7.693, 3.4], [5.77, 3.846, 3.4], [3.846, 3.846, 4.76], [3.846, 0.0, 4.76], [0.0, 3.846, 4.76], [0.0, 0.0, 4.76], [3.846, 5.769, 6.12], [3.846, 1.923, 6.12], [7.691, 5.769, 6.122], [7.691, 1.923, 6.121], [1.922, 1.918, 7.483], [5.767, 5.765, 7.484], [5.767, 1.918, 7.484], [1.922, 5.764, 7.483], [5.765, 7.688, 8.844], [5.764, 3.841, 8.843], [1.918, 3.841, 8.843], [1.918, 7.688, 8.843], [3.841, 3.84, 10.188], [3.841, 7.686, 10.188], [7.688, 3.84, 10.188], [7.688, 7.686, 10.188], [3.847, 1.914, 11.514], [0.0, 1.914, 11.514], [3.847, 5.76, 11.514], [0.0, 5.76, 11.514], [3.845, 3.834, 13.153], [3.845, 7.681, 13.153], [-0.002, 3.834, 13.153], [-0.002, 7.681, 13.153], [5.768, 5.758, 13.272], [5.768, 1.912, 13.272], [1.921, 1.912, 13.272], [1.921, 5.758, 13.272], [3.845, 5.758, 15.222], [-0.001, 5.758, 15.222], [-0.001, 1.911, 15.223], [3.845, 1.911, 15.222], [5.769, 7.68, 15.349], [5.769, 3.834, 15.349], [1.923, 3.834, 15.349], [1.923, 7.68, 15.349], [5.769, 1.911, 17.299], [5.769, 5.758, 17.299], [1.923, 1.911, 17.299], [1.923, 5.758, 17.299], [3.846, 3.835, 17.298], [3.846, 7.681, 17.298], [-0.001, 3.835, 17.298], [-0.001, 7.681, 17.298], [5.771, 3.834, 19.218], [5.771, 7.68, 19.218], [1.925, 3.834, 19.218], [1.925, 7.68, 19.218], [3.848, 1.911, 19.406], [3.848, 5.757, 19.406], [0.001, 1.911, 19.406], [0.001, 5.757, 19.406], [5.772, 1.911, 21.317], [5.772, 5.757, 21.317], [1.926, 1.911, 21.317], [1.926, 5.757, 21.317], [3.85, 3.834, 21.504], [3.85, 7.68, 21.504], [0.003, 3.834, 21.504], [0.003, 7.68, 21.504], [3.85, 1.911, 23.425], [3.85, 5.757, 23.425], [0.004, 1.911, 23.425], [0.004, 5.757, 23.425], [1.926, 3.834, 23.427], [1.926, 7.681, 23.427], [5.773, 3.834, 23.427], [5.773, 7.681, 23.427]]}, "structure_relaxed_in_r2scan": {"lattice_angstrom": [[7.693, 0.0, 0.0], [0.0, 7.693, 0.0], [-1.928, -1.935, 40.77]], "species": ["Ti", "Ti", "Ti", "Ti", "Al", "Al", "Al", "Al", "Al", "Al", "Al", "Al", "Ti", "Ti", "Ti", "Ti", "Si", "Si", "Si", "Si", "Si", "Si", "Si", "Si", "Si", "Si", "Si", "Si", "Si", "Si", "Si", "Si", "Si", "Si", "Si", "Si", "Si", "Si", "Si", "Si", "Si", "Si", "Si", "Si", "Si", "Si", "Si", "Si", "Si", "Si", "Si", "Si", "Si", "Si", "Si", "Si", "Si", "Si", "Si", "Si", "Si", "Si", "Si", "Si", "Si", "Si", "Si", "Si", "Si", "Si", "Si", "Si", "Si", "Si", "Si", "Si", "Si", "Si", "Si", "Si", "Si", "Si", "Si", "Si", "Si", "Si", "Si", "Si", "Ti", "Ti", "Ti", "Ti", "Al", "Al", "Al", "Al", "Al", "Al", "Al", "Al", "Ti", "Ti", "Ti", "Ti", "Al", "Al", "Al", "Al", "Al", "Al", "Al", "Al", "Ti", "Ti", "Ti", "Ti", "Al", "Al", "Al", "Al", "Al", "Al", "Al", "Al", "Ti", "Ti", "Ti", "Ti", "Al", "Al", "Al", "Al", "Al", "Al", "Al", "Al"], "cartesian_positions_angstrom": [[5.776, 5.772, -15.378], [5.776, 1.926, -15.378], [1.93, 1.926, -15.378], [1.93, 5.772, -15.378], [0.007, 7.696, -15.251], [3.853, 7.696, -15.251], [3.853, 3.849, -15.251], [0.007, 3.849, -15.251], [5.776, 3.849, -13.289], [5.776, 7.696, -13.289], [1.93, 3.849, -13.289], [1.93, 7.696, -13.289], [3.852, 5.772, -13.148], [3.852, 1.926, -13.148], [0.006, 5.772, -13.149], [0.006, 1.926, -13.148], [3.855, 3.848, -11.523], [0.009, 7.695, -11.523], [3.855, 7.695, -11.523], [0.009, 3.848, -11.523], [7.693, 5.771, -10.206], [3.848, 5.771, -10.206], [7.694, 1.925, -10.206], [3.848, 1.925, -10.206], [5.771, 5.769, -8.844], [1.924, 5.769, -8.846], [5.771, 1.923, -8.845], [1.924, 1.923, -8.846], [5.771, 7.693, -7.48], [1.924, 7.694, -7.482], [5.771, 3.847, -7.48], [1.924, 3.847, -7.482], [3.847, 3.846, -6.121], [3.847, 0.0, -6.121], [0.002, 3.846, -6.121], [0.002, -0.0, -6.121], [3.846, 5.77, -4.76], [3.846, 1.923, -4.76], [0.0, 5.77, -4.76], [0.0, 1.923, -4.76], [5.77, 1.923, -3.4], [5.77, 5.77, -3.4], [1.923, 1.923, -3.4], [1.923, 5.77, -3.4], [5.77, 3.846, -2.04], [5.77, 7.693, -2.04], [1.923, 3.846, -2.04], [1.923, 7.693, -2.04], [0.0, 0.0, -0.68], [0.0, 3.846, -0.68], [3.846, 0.0, -0.68], [3.846, 3.846, -0.68], [0.0, 1.923, 0.68], [0.0, 5.77, 0.68], [3.846, 1.923, 0.68], [3.846, 5.77, 0.68], [1.923, 5.77, 2.04], [1.923, 1.923, 2.04], [5.77, 5.77, 2.04], [5.77, 1.923, 2.04], [1.923, 7.693, 3.4], [1.923, 3.846, 3.4], [5.77, 7.693, 3.4], [5.77, 3.846, 3.4], [3.846, 3.846, 4.76], [3.846, 0.0, 4.76], [0.0, 3.846, 4.76], [0.0, 0.0, 4.76], [3.846, 5.769, 6.121], [3.846, 1.922, 6.121], [7.692, 5.769, 6.12], [7.692, 1.922, 6.121], [1.922, 1.921, 7.48], [5.769, 5.768, 7.481], [5.769, 1.921, 7.481], [1.922, 5.768, 7.48], [5.767, 7.69, 8.846], [5.768, 3.844, 8.846], [1.921, 3.843, 8.846], [1.921, 7.69, 8.846], [3.844, 3.841, 10.206], [3.844, 7.688, 10.206], [7.69, 3.841, 10.206], [7.69, 7.688, 10.206], [3.847, 1.918, 11.522], [0.001, 1.918, 11.522], [3.847, 5.764, 11.522], [0.001, 5.764, 11.522], [3.846, 3.84, 13.145], [3.846, 7.686, 13.145], [-0.0, 3.84, 13.145], [-0.0, 7.686, 13.145], [5.77, 5.763, 13.285], [5.77, 1.916, 13.285], [1.923, 1.916, 13.285], [1.923, 5.763, 13.285], [3.847, 5.762, 15.245], [0.0, 5.762, 15.245], [0.0, 1.915, 15.245], [3.847, 1.915, 15.245], [5.77, 7.685, 15.372], [5.77, 3.838, 15.372], [1.923, 3.838, 15.372], [1.923, 7.685, 15.372], [5.77, 1.915, 17.32], [5.77, 5.761, 17.32], [1.924, 1.915, 17.32], [1.924, 5.761, 17.32], [3.847, 3.838, 17.324], [3.847, 7.684, 17.324], [0.0, 3.838, 17.324], [0.0, 7.684, 17.324], [5.771, 3.838, 19.22], [5.771, 7.684, 19.22], [1.924, 3.838, 19.22], [1.924, 7.684, 19.22], [3.848, 1.914, 19.427], [3.848, 5.761, 19.427], [0.001, 1.914, 19.427], [0.001, 5.761, 19.427], [5.772, 1.914, 21.33], [5.772, 5.761, 21.33], [1.925, 1.914, 21.33], [1.925, 5.761, 21.33], [3.848, 3.837, 21.538], [3.848, 7.684, 21.538], [0.002, 3.837, 21.538], [0.002, 7.684, 21.538], [3.849, 1.914, 23.44], [3.849, 5.76, 23.44], [0.002, 1.914, 23.44], [0.002, 5.76, 23.44], [1.926, 3.837, 23.435], [1.926, 7.684, 23.435], [5.772, 3.837, 23.435], [5.772, 7.684, 23.435]]}}, {"contact_face": "(001)", "contact_strains_percent": [-1.7, -4.4], "area_angstrom2": 88.8, "formula": "Al52Si108Ti36", "electron_barrier_eV": 0.12, "hole_barrier_eV": 0.99, "interface_energy_J_per_m2": 0.86, "depth_of_the_deepest_atom_whose_bonding_differs_from_the_bulks_angstrom": 4.1, "k_mesh": [4, 2, 1], "largest_force_eV_per_angstrom": 0.086, "relaxation_settled": true, "thickest_mixed_layer_angstrom": 0.9, "contact_atoms": 88, "contact_atoms_over_3.6_angstrom_from_the_semiconductors": 60, "structure_from_the_learned_potential": {"lattice_angstrom": [[7.693, 0.0, 0.0], [0.0, 11.539, 0.0], [-3.85, 1.905, 39.108]], "species": ["Al", "Al", "Al", "Al", "Al", "Al", "Al", "Al", "Al", "Al", "Al", "Al", "Ti", "Ti", "Al", "Ti", "Ti", "Al", "Al", "Ti", "Ti", "Ti", "Ti", "Al", "Si", "Si", "Si", "Si", "Si", "Si", "Ti", "Ti", "Si", "Si", "Si", "Si", "Si", "Si", "Si", "Si", "Si", "Si", "Si", "Si", "Si", "Si", "Si", "Si", "Si", "Si", "Si", "Si", "Si", "Si", "Si", "Si", "Si", "Si", "Si", "Si", "Si", "Si", "Si", "Si", "Si", "Si", "Si", "Si", "Si", "Si", "Si", "Si", "Si", "Si", "Si", "Si", "Si", "Si", "Si", "Si", "Si", "Si", "Si", "Si", "Si", "Si", "Si", "Si", "Si", "Si", "Si", "Si", "Si", "Si", "Si", "Si", "Si", "Si", "Si", "Si", "Si", "Si", "Si", "Si", "Si", "Si", "Si", "Si", "Si", "Si", "Si", "Si", "Si", "Si", "Si", "Si", "Si", "Si", "Si", "Si", "Si", "Si", "Si", "Si", "Si", "Si", "Si", "Si", "Ti", "Ti", "Si", "Si", "Si", "Si", "Si", "Si", "Al", "Al", "Ti", "Ti", "Ti", "Ti", "Al", "Al", "Ti", "Ti", "Ti", "Ti", "Al", "Al", "Al", "Al", "Al", "Al", "Al", "Al", "Al", "Al", "Al", "Al", "Ti", "Ti", "Ti", "Ti", "Al", "Al", "Al", "Al", "Ti", "Ti", "Ti", "Ti", "Al", "Al", "Al", "Al", "Al", "Al", "Al", "Al", "Al", "Al", "Al", "Al", "Ti", "Ti", "Ti", "Ti", "Al", "Al", "Al", "Al", "Ti", "Ti", "Ti", "Ti"], "cartesian_positions_angstrom": [[3.843, 1.926, -14.147], [7.693, 1.919, -14.134], [5.772, 11.458, -14.114], [1.921, 11.438, -14.113], [1.922, 3.911, -14.11], [3.853, 9.644, -14.07], [3.853, 5.723, -14.055], [7.687, 9.649, -14.052], [5.769, 3.904, -14.057], [7.685, 5.723, -14.04], [1.9, 7.714, -14.029], [5.795, 7.698, -14.012], [3.871, 0.12, -12.205], [7.67, 0.095, -12.177], [1.917, 1.856, -12.139], [0.039, 3.7, -12.111], [3.804, 3.686, -12.11], [3.859, 7.7, -12.107], [5.775, 1.917, -12.051], [1.946, 5.901, -12.022], [5.74, 5.864, -11.914], [1.98, 9.532, -11.895], [5.723, 9.537, -11.886], [7.694, 7.72, -11.818], [7.703, 5.466, -10.275], [7.706, 9.998, -10.264], [3.83, 5.351, -10.25], [7.688, 1.803, -10.196], [3.856, 10.254, -10.202], [3.845, 1.804, -10.187], [1.898, 3.679, -10.072], [3.895, 7.767, -9.414], [1.91, 9.648, -8.943], [1.916, 5.884, -8.9], [5.813, 9.693, -8.926], [5.809, 5.769, -8.928], [5.769, 1.926, -8.812], [1.921, 1.756, -8.667], [5.794, 7.723, -7.571], [1.925, 7.75, -7.514], [5.759, 3.868, -7.51], [5.765, 0.016, -7.472], [1.93, 3.863, -7.437], [1.931, 11.416, -7.377], [3.875, -0.015, -6.092], [3.865, 3.859, -6.12], [3.871, 7.697, -6.149], [-0.026, -0.015, -6.096], [-0.021, 3.86, -6.128], [-0.007, 7.702, -6.148], [3.846, 1.923, -4.76], [3.846, 5.77, -4.76], [3.846, 9.616, -4.76], [0.0, 1.923, -4.76], [0.0, 5.77, -4.76], [0.0, 9.616, -4.76], [5.77, 9.616, -3.4], [5.77, 1.923, -3.4], [5.77, 5.77, -3.4], [1.923, 9.616, -3.4], [1.923, 1.923, -3.4], [1.923, 5.77, -3.4], [5.77, 11.539, -2.04], [5.77, 3.846, -2.04], [5.77, 7.693, -2.04], [1.923, 11.539, -2.04], [1.923, 3.846, -2.04], [1.923, 7.693, -2.04], [0.0, 7.693, -0.68], [0.0, 0.0, -0.68], [0.0, 3.846, -0.68], [3.846, 7.693, -0.68], [3.846, 0.0, -0.68], [3.846, 3.846, -0.68], [0.0, 9.616, 0.68], [0.0, 1.923, 0.68], [0.0, 5.77, 0.68], [3.846, 9.616, 0.68], [3.846, 1.923, 0.68], [3.846, 5.77, 0.68], [1.923, 5.77, 2.04], [1.923, 9.616, 2.04], [1.923, 1.923, 2.04], [5.77, 5.77, 2.04], [5.77, 9.616, 2.04], [5.77, 1.923, 2.04], [1.923, 7.693, 3.4], [1.923, 11.539, 3.4], [1.923, 3.846, 3.4], [5.77, 7.693, 3.4], [5.77, 11.539, 3.4], [5.77, 3.846, 3.4], [3.846, 3.846, 4.76], [3.846, 7.693, 4.76], [3.846, 0.0, 4.76], [0.0, 3.846, 4.76], [0.0, 7.693, 4.76], [0.0, 0.0, 4.76], [3.845, 5.76, 6.128], [3.844, 9.616, 6.123], [3.845, 1.93, 6.112], [7.692, 5.76, 6.128], [7.691, 9.616, 6.123], [7.691, 1.93, 6.112], [5.768, 1.937, 7.464], [1.921, 1.937, 7.464], [1.921, 9.611, 7.485], [5.767, 9.611, 7.484], [1.921, 5.746, 7.493], [5.768, 5.746, 7.493], [1.918, 0.024, 8.817], [5.764, 0.023, 8.816], [5.766, 7.672, 8.839], [1.92, 7.672, 8.839], [1.92, 3.826, 8.881], [5.766, 3.826, 8.881], [3.841, 0.084, 10.165], [7.687, 0.084, 10.165], [7.689, 7.675, 10.18], [3.843, 7.675, 10.18], [7.689, 3.754, 10.257], [3.843, 3.754, 10.258], [0.002, 9.73, 11.456], [3.848, 9.73, 11.456], [3.84, 5.636, 11.597], [7.686, 5.636, 11.597], [3.841, 1.884, 11.703], [7.687, 1.884, 11.703], [7.685, 7.753, 12.848], [3.84, 7.753, 12.848], [1.92, 9.714, 12.995], [5.766, 9.715, 12.995], [1.917, 1.559, 13.039], [5.763, 1.559, 13.039], [1.916, 5.939, 13.066], [5.763, 5.939, 13.066], [1.918, 3.78, 14.659], [5.764, 3.78, 14.659], [7.687, 1.937, 14.779], [3.84, 1.936, 14.78], [7.687, 5.633, 14.884], [3.84, 5.633, 14.884], [7.688, 9.613, 14.92], [3.841, 9.613, 14.919], [5.765, 7.792, 14.911], [1.918, 7.792, 14.911], [1.917, 11.41, 14.982], [5.764, 11.41, 14.982], [3.84, 3.792, 16.842], [7.686, 3.792, 16.842], [1.917, 1.846, 16.891], [5.763, 1.846, 16.891], [5.763, 5.784, 16.897], [1.917, 5.784, 16.897], [7.687, 7.606, 16.924], [3.841, 7.606, 16.924], [3.841, 0.037, 16.939], [7.687, 0.037, 16.939], [1.917, 9.575, 16.95], [5.764, 9.575, 16.95], [7.688, 5.622, 18.919], [3.842, 5.622, 18.919], [1.92, 11.416, 18.928], [5.765, 11.416, 18.928], [1.918, 3.814, 18.914], [5.764, 3.814, 18.915], [3.842, 9.58, 18.963], [7.688, 9.58, 18.963], [7.688, 2.011, 18.937], [3.842, 2.012, 18.936], [1.919, 7.752, 18.954], [5.765, 7.752, 18.955], [7.688, 3.82, 20.959], [3.842, 3.82, 20.96], [1.919, 9.586, 20.971], [5.765, 9.586, 20.972], [7.689, 0.027, 20.964], [3.842, 0.026, 20.964], [1.919, 5.794, 20.963], [5.764, 5.795, 20.965], [7.688, 7.608, 20.973], [3.842, 7.608, 20.973], [1.919, 1.842, 20.963], [5.765, 1.842, 20.965], [7.696, 5.657, 22.994], [3.837, 5.655, 22.997], [1.923, 11.393, 22.979], [5.764, 11.389, 22.979], [1.92, 3.822, 22.965], [5.766, 3.822, 22.964], [3.841, 9.588, 23.022], [7.693, 9.588, 23.016], [7.692, 1.98, 23.004], [3.842, 1.981, 23.006], [1.923, 7.778, 23.003], [5.764, 7.783, 23.005]]}, "structure_relaxed_in_r2scan": {"lattice_angstrom": [[7.693, 0.0, 0.0], [0.0, 11.539, 0.0], [-3.853, 1.895, 39.14]], "species": ["Al", "Al", "Al", "Al", "Al", "Al", "Al", "Al", "Al", "Al", "Al", "Al", "Ti", "Ti", "Al", "Ti", "Ti", "Al", "Al", "Ti", "Ti", "Ti", "Ti", "Al", "Si", "Si", "Si", "Si", "Si", "Si", "Ti", "Ti", "Si", "Si", "Si", "Si", "Si", "Si", "Si", "Si", "Si", "Si", "Si", "Si", "Si", "Si", "Si", "Si", "Si", "Si", "Si", "Si", "Si", "Si", "Si", "Si", "Si", "Si", "Si", "Si", "Si", "Si", "Si", "Si", "Si", "Si", "Si", "Si", "Si", "Si", "Si", "Si", "Si", "Si", "Si", "Si", "Si", "Si", "Si", "Si", "Si", "Si", "Si", "Si", "Si", "Si", "Si", "Si", "Si", "Si", "Si", "Si", "Si", "Si", "Si", "Si", "Si", "Si", "Si", "Si", "Si", "Si", "Si", "Si", "Si", "Si", "Si", "Si", "Si", "Si", "Si", "Si", "Si", "Si", "Si", "Si", "Si", "Si", "Si", "Si", "Si", "Si", "Si", "Si", "Si", "Si", "Si", "Si", "Ti", "Ti", "Si", "Si", "Si", "Si", "Si", "Si", "Al", "Al", "Ti", "Ti", "Ti", "Ti", "Al", "Al", "Ti", "Ti", "Ti", "Ti", "Al", "Al", "Al", "Al", "Al", "Al", "Al", "Al", "Al", "Al", "Al", "Al", "Ti", "Ti", "Ti", "Ti", "Al", "Al", "Al", "Al", "Ti", "Ti", "Ti", "Ti", "Al", "Al", "Al", "Al", "Al", "Al", "Al", "Al", "Al", "Al", "Al", "Al", "Ti", "Ti", "Ti", "Ti", "Al", "Al", "Al", "Al", "Ti", "Ti", "Ti", "Ti"], "cartesian_positions_angstrom": [[3.851, 1.935, -14.148], [7.691, 1.926, -14.137], [5.774, 11.466, -14.111], [1.923, 11.444, -14.108], [1.925, 3.914, -14.106], [3.856, 9.643, -14.062], [3.852, 5.723, -14.046], [7.688, 9.647, -14.041], [5.774, 3.905, -14.051], [7.696, 5.721, -14.024], [1.891, 7.7, -13.994], [5.809, 7.694, -13.999], [3.867, 0.137, -12.193], [7.673, 0.105, -12.168], [1.915, 1.867, -12.176], [0.02, 3.689, -12.105], [3.828, 3.67, -12.096], [3.864, 7.694, -12.084], [5.777, 1.908, -12.068], [1.957, 5.9, -11.937], [5.742, 5.877, -11.897], [1.997, 9.53, -11.865], [5.71, 9.535, -11.863], [7.693, 7.717, -11.752], [7.682, 5.432, -10.285], [7.701, 9.99, -10.295], [3.878, 5.304, -10.215], [7.68, 1.801, -10.201], [3.854, 10.314, -10.179], [3.849, 1.803, -10.176], [1.899, 3.666, -10.095], [3.872, 7.775, -9.386], [1.904, 9.625, -8.968], [1.938, 5.883, -8.948], [5.809, 9.678, -8.943], [5.818, 5.795, -8.93], [5.77, 1.929, -8.808], [1.909, 1.751, -8.658], [5.815, 7.726, -7.552], [1.907, 7.736, -7.52], [5.755, 3.877, -7.516], [5.767, 0.009, -7.484], [1.917, 3.868, -7.456], [1.923, 11.394, -7.392], [3.872, -0.02, -6.101], [3.854, 3.862, -6.128], [3.868, 7.697, -6.158], [-0.028, -0.02, -6.101], [-0.023, 3.864, -6.133], [-0.0, 7.7, -6.128], [3.846, 1.923, -4.76], [3.846, 5.77, -4.76], [3.846, 9.616, -4.76], [0.0, 1.923, -4.76], [0.0, 5.77, -4.76], [0.0, 9.616, -4.76], [5.77, 9.616, -3.4], [5.77, 1.923, -3.4], [5.77, 5.77, -3.4], [1.923, 9.616, -3.4], [1.923, 1.923, -3.4], [1.923, 5.77, -3.4], [5.77, 11.539, -2.04], [5.77, 3.846, -2.04], [5.77, 7.693, -2.04], [1.923, 11.539, -2.04], [1.923, 3.846, -2.04], [1.923, 7.693, -2.04], [0.0, 7.693, -0.68], [0.0, 0.0, -0.68], [0.0, 3.846, -0.68], [3.846, 7.693, -0.68], [3.846, 0.0, -0.68], [3.846, 3.846, -0.68], [0.0, 9.616, 0.68], [0.0, 1.923, 0.68], [0.0, 5.77, 0.68], [3.846, 9.616, 0.68], [3.846, 1.923, 0.68], [3.846, 5.77, 0.68], [1.923, 5.77, 2.04], [1.923, 9.616, 2.04], [1.923, 1.923, 2.04], [5.77, 5.77, 2.04], [5.77, 9.616, 2.04], [5.77, 1.923, 2.04], [1.923, 7.693, 3.4], [1.923, 11.539, 3.4], [1.923, 3.846, 3.4], [5.77, 7.693, 3.4], [5.77, 11.539, 3.4], [5.77, 3.846, 3.4], [3.846, 3.846, 4.76], [3.846, 7.693, 4.76], [3.846, 0.0, 4.76], [0.0, 3.846, 4.76], [0.0, 7.693, 4.76], [0.0, 0.0, 4.76], [3.845, 5.76, 6.126], [3.845, 9.617, 6.132], [3.845, 1.929, 6.114], [7.692, 5.76, 6.126], [7.691, 9.617, 6.132], [7.692, 1.929, 6.114], [5.768, 1.936, 7.47], [1.922, 1.936, 7.469], [1.921, 9.61, 7.502], [5.768, 9.61, 7.502], [1.922, 5.75, 7.489], [5.768, 5.75, 7.489], [1.92, 0.027, 8.833], [5.767, 0.028, 8.834], [5.767, 7.664, 8.852], [1.92, 7.664, 8.852], [1.921, 3.832, 8.874], [5.768, 3.831, 8.874], [3.843, 0.112, 10.188], [7.69, 0.112, 10.188], [7.69, 7.676, 10.195], [3.843, 7.676, 10.195], [7.691, 3.759, 10.251], [3.845, 3.76, 10.25], [-0.003, 9.741, 11.465], [3.844, 9.741, 11.464], [3.842, 5.628, 11.611], [7.689, 5.628, 11.611], [3.843, 1.916, 11.729], [7.689, 1.915, 11.729], [7.689, 7.759, 12.857], [3.843, 7.759, 12.856], [1.92, 9.705, 13.018], [5.766, 9.706, 13.017], [1.92, 1.546, 13.056], [5.766, 1.546, 13.055], [1.92, 5.955, 13.077], [5.765, 5.956, 13.077], [1.919, 3.785, 14.597], [5.765, 3.785, 14.597], [7.688, 1.945, 14.776], [3.843, 1.945, 14.777], [7.689, 5.625, 14.853], [3.843, 5.625, 14.853], [7.689, 9.636, 14.903], [3.842, 9.637, 14.904], [5.765, 7.811, 14.895], [1.919, 7.809, 14.895], [1.918, 11.408, 14.971], [5.767, 11.408, 14.972], [3.842, 3.803, 16.816], [7.688, 3.803, 16.815], [1.919, 1.856, 16.875], [5.765, 1.856, 16.875], [5.765, 5.783, 16.873], [1.919, 5.782, 16.873], [7.689, 7.611, 16.907], [3.842, 7.611, 16.907], [3.842, 0.035, 16.934], [7.688, 0.035, 16.934], [1.919, 9.573, 16.947], [5.766, 9.572, 16.947], [7.688, 5.633, 18.902], [3.843, 5.632, 18.901], [1.92, 11.421, 18.927], [5.765, 11.42, 18.924], [1.919, 3.818, 18.913], [5.765, 3.818, 18.912], [3.842, 9.579, 18.962], [7.689, 9.579, 18.962], [7.687, 2.007, 18.93], [3.843, 2.007, 18.93], [1.92, 7.743, 18.948], [5.765, 7.744, 18.948], [7.689, 3.82, 20.968], [3.842, 3.82, 20.97], [1.918, 9.58, 20.984], [5.766, 9.583, 20.984], [7.689, 0.019, 20.978], [3.842, 0.019, 20.977], [1.919, 5.788, 20.97], [5.765, 5.789, 20.97], [7.689, 7.605, 20.98], [3.842, 7.604, 20.978], [1.919, 1.842, 20.971], [5.766, 1.841, 20.972], [7.69, 5.662, 23.018], [3.84, 5.664, 23.024], [1.918, 11.394, 23.004], [5.764, 11.388, 23.007], [1.92, 3.82, 22.991], [5.765, 3.819, 22.996], [3.839, 9.58, 23.046], [7.693, 9.579, 23.049], [7.688, 1.972, 23.029], [3.846, 1.97, 23.031], [1.92, 7.761, 23.021], [5.764, 7.771, 23.022]]}}, {"contact_face": "(001)", "contact_strains_percent": [3.6, 0.7], "area_angstrom2": 74.0, "formula": "Al37Si83Ti28", "electron_barrier_eV": 0.3, "hole_barrier_eV": 0.82, "interface_energy_J_per_m2": 1.01, "depth_of_the_deepest_atom_whose_bonding_differs_from_the_bulks_angstrom": 4.2, "k_mesh": [4, 4, 1], "largest_force_eV_per_angstrom": 0.116, "relaxation_settled": true, "thickest_mixed_layer_angstrom": 2.5, "contact_atoms": 65, "contact_atoms_over_3.6_angstrom_from_the_semiconductors": 34, "structure_from_the_learned_potential": {"lattice_angstrom": [[3.846, 7.693, 0.0], [-7.693, 3.846, 0.0], [-2.498, -1.805, 35.762]], "species": ["Al", "Al", "Al", "Al", "Al", "Al", "Al", "Al", "Al", "Si", "Ti", "Ti", "Ti", "Ti", "Al", "Si", "Ti", "Ti", "Si", "Si", "Si", "Si", "Ti", "Ti", "Si", "Si", "Si", "Si", "Si", "Si", "Si", "Si", "Si", "Si", "Si", "Si", "Si", "Si", "Si", "Si", "Si", "Si", "Si", "Si", "Si", "Si", "Si", "Si", "Si", "Si", "Si", "Si", "Si", "Si", "Si", "Si", "Si", "Si", "Si", "Si", "Si", "Si", "Si", "Si", "Si", "Si", "Si", "Si", "Si", "Si", "Si", "Si", "Si", "Si", "Si", "Si", "Si", "Si", "Si", "Si", "Si", "Si", "Si", "Si", "Si", "Si", "Si", "Si", "Si", "Si", "Si", "Si", "Ti", "Si", "Si", "Si", "Ti", "Si", "Si", "Si", "Si", "Si", "Si", "Ti", "Ti", "Al", "Al", "Ti", "Ti", "Ti", "Al", "Ti", "Al", "Al", "Al", "Al", "Al", "Al", "Al", "Al", "Al", "Ti", "Ti", "Ti", "Ti", "Ti", "Ti", "Al", "Al", "Al", "Al", "Al", "Al", "Al", "Al", "Al", "Al", "Al", "Al", "Ti", "Ti", "Ti", "Ti", "Ti", "Ti", "Al", "Al", "Al"], "cartesian_positions_angstrom": [[-3.595, 7.898, -14.631], [-4.86, 5.222, -14.593], [0.16, 2.755, -14.55], [0.185, 9.137, -14.495], [-2.38, 10.56, -14.498], [1.404, 5.465, -14.479], [-2.374, 4.119, -14.461], [-1.069, 6.494, -14.445], [2.797, 7.811, -14.389], [-5.531, 7.338, -12.931], [-4.184, 9.533, -12.663], [-3.205, 6.187, -12.619], [-6.624, 5.049, -12.557], [-4.292, 3.197, -12.55], [-1.8, 2.14, -12.533], [-1.83, 8.521, -12.487], [-0.233, 4.364, -12.418], [0.538, 7.461, -12.369], [2.902, 7.711, -11.314], [-4.704, 4.98, -10.801], [-0.015, 9.403, -10.442], [-0.197, 2.254, -10.428], [-5.608, 7.511, -10.436], [-2.299, 4.088, -10.405], [0.117, 5.773, -10.337], [-3.183, 6.792, -10.226], [-3.816, 9.436, -10.17], [-2.019, 1.899, -8.937], [-1.844, 9.54, -8.908], [-6.031, 5.668, -8.846], [1.945, 5.766, -8.817], [-1.63, 5.893, -8.717], [-5.796, 3.762, -7.526], [-1.957, 3.846, -7.526], [1.929, 7.707, -7.491], [-5.755, 7.658, -7.491], [-1.863, 7.76, -7.38], [0.048, 7.712, -6.075], [-3.871, 3.86, -6.145], [-3.837, 7.681, -6.116], [-7.69, 3.839, -6.128], [-0.013, 3.834, -6.157], [0.0, 9.616, -4.76], [-3.846, 5.77, -4.76], [-3.846, 9.616, -4.76], [0.0, 1.923, -4.76], [0.0, 5.77, -4.76], [1.923, 5.77, -3.4], [-1.923, 1.923, -3.4], [-1.923, 5.77, -3.4], [-1.923, 9.616, -3.4], [-5.77, 5.77, -3.4], [1.923, 7.693, -2.04], [-1.923, 3.846, -2.04], [-1.923, 7.693, -2.04], [-5.77, 3.846, -2.04], [-5.77, 7.693, -2.04], [-3.846, 7.693, -0.68], [-7.693, 3.846, -0.68], [0.0, 3.846, -0.68], [0.0, 7.693, -0.68], [-3.846, 3.846, -0.68], [-3.846, 9.616, 0.68], [0.0, 1.923, 0.68], [0.0, 5.77, 0.68], [0.0, 9.616, 0.68], [-3.846, 5.77, 0.68], [-1.923, 5.77, 2.04], [-1.923, 9.616, 2.04], [-5.77, 5.77, 2.04], [1.923, 5.77, 2.04], [-1.923, 1.923, 2.04], [-1.923, 7.693, 3.4], [-5.77, 3.846, 3.4], [-5.77, 7.693, 3.4], [1.923, 7.693, 3.4], [-1.923, 3.846, 3.4], [0.0, 3.846, 4.76], [0.0, 7.693, 4.76], [-3.846, 3.846, 4.76], [-3.846, 7.693, 4.76], [-3.846, 11.539, 4.76], [-0.118, 5.787, 6.106], [0.022, 9.608, 6.139], [-3.745, 5.79, 6.171], [-3.853, 9.59, 6.127], [-0.025, 1.92, 6.052], [-5.795, 5.77, 7.32], [-1.824, 1.9, 7.524], [1.825, 5.719, 7.379], [-1.929, 9.471, 7.508], [-1.83, 5.586, 7.802], [-3.895, 6.816, 8.878], [-5.622, 3.906, 8.653], [1.953, 7.572, 8.818], [1.234, 3.826, 8.682], [-3.827, 2.021, 9.082], [-1.577, 7.649, 9.253], [-1.347, 3.581, 9.274], [0.28, 6.155, 9.801], [-3.596, 4.538, 9.796], [-4.873, 8.752, 10.136], [-3.665, 11.053, 9.852], [0.67, 3.993, 11.26], [-2.721, 9.074, 11.334], [-4.273, 6.694, 11.557], [-0.406, 1.557, 11.366], [-1.703, 5.659, 11.391], [-5.597, 4.219, 11.397], [2.073, 6.898, 11.504], [-0.283, 8.139, 11.478], [-2.786, 2.846, 11.49], [-6.2, 6.094, 13.343], [-4.906, 8.716, 13.324], [-3.542, 11.092, 13.379], [-2.286, 7.392, 13.391], [-4.877, 2.343, 13.391], [0.28, 5.992, 13.4], [-2.268, 0.988, 13.422], [-3.567, 4.745, 13.403], [-1.052, 3.638, 13.414], [-2.897, 9.169, 15.356], [-2.895, 2.77, 15.348], [0.947, 4.03, 15.355], [-1.698, 5.589, 15.353], [2.161, 6.826, 15.326], [-5.555, 4.294, 15.349], [-0.368, 8.018, 15.356], [-0.373, 1.596, 15.369], [-4.233, 6.738, 15.328], [-1.044, 3.612, 17.322], [-4.892, 8.732, 17.321], [-4.887, 2.316, 17.317], [-2.292, 7.367, 17.319], [1.548, 8.644, 17.315], [-6.143, 6.093, 17.324], [-3.553, 11.128, 17.321], [-3.552, 4.727, 17.315], [0.293, 6.011, 17.319], [-2.89, 9.141, 19.289], [-2.901, 2.758, 19.285], [0.943, 4.079, 19.311], [-1.701, 5.565, 19.311], [2.141, 6.851, 19.29], [-5.517, 4.27, 19.286], [-0.381, 7.998, 19.301], [-0.378, 1.61, 19.262], [-4.207, 6.725, 19.258]]}, "structure_relaxed_in_r2scan": {"lattice_angstrom": [[3.846, 7.693, 0.0], [-7.693, 3.846, 0.0], [-2.485, -1.777, 35.748]], "species": ["Al", "Al", "Al", "Al", "Al", "Al", "Al", "Al", "Al", "Si", "Ti", "Ti", "Ti", "Ti", "Al", "Si", "Ti", "Ti", "Si", "Si", "Si", "Si", "Ti", "Ti", "Si", "Si", "Si", "Si", "Si", "Si", "Si", "Si", "Si", "Si", "Si", "Si", "Si", "Si", "Si", "Si", "Si", "Si", "Si", "Si", "Si", "Si", "Si", "Si", "Si", "Si", "Si", "Si", "Si", "Si", "Si", "Si", "Si", "Si", "Si", "Si", "Si", "Si", "Si", "Si", "Si", "Si", "Si", "Si", "Si", "Si", "Si", "Si", "Si", "Si", "Si", "Si", "Si", "Si", "Si", "Si", "Si", "Si", "Si", "Si", "Si", "Si", "Si", "Si", "Si", "Si", "Si", "Si", "Ti", "Si", "Si", "Si", "Ti", "Si", "Si", "Si", "Si", "Si", "Si", "Ti", "Ti", "Al", "Al", "Ti", "Ti", "Ti", "Al", "Ti", "Al", "Al", "Al", "Al", "Al", "Al", "Al", "Al", "Al", "Ti", "Ti", "Ti", "Ti", "Ti", "Ti", "Al", "Al", "Al", "Al", "Al", "Al", "Al", "Al", "Al", "Al", "Al", "Al", "Ti", "Ti", "Ti", "Ti", "Ti", "Ti", "Al", "Al", "Al"], "cartesian_positions_angstrom": [[-3.59, 7.873, -14.606], [-4.872, 5.193, -14.584], [0.15, 2.733, -14.551], [0.165, 9.105, -14.491], [-2.397, 10.526, -14.502], [1.4, 5.44, -14.49], [-2.378, 4.087, -14.469], [-1.064, 6.471, -14.445], [2.772, 7.806, -14.437], [-5.526, 7.315, -12.932], [-4.219, 9.534, -12.646], [-3.187, 6.128, -12.61], [-6.661, 5.032, -12.538], [-4.32, 3.176, -12.559], [-1.806, 2.11, -12.538], [-1.844, 8.497, -12.509], [-0.236, 4.336, -12.415], [0.572, 7.451, -12.357], [2.912, 7.691, -11.187], [-4.711, 4.929, -10.758], [0.005, 9.373, -10.454], [-0.193, 2.283, -10.439], [-5.616, 7.504, -10.423], [-2.283, 4.114, -10.416], [0.119, 5.758, -10.359], [-3.184, 6.711, -10.221], [-3.831, 9.466, -10.154], [-2.011, 1.886, -8.949], [-1.832, 9.56, -8.932], [-6.028, 5.688, -8.81], [1.928, 5.792, -8.822], [-1.601, 5.884, -8.689], [-5.795, 3.762, -7.52], [-1.967, 3.838, -7.526], [1.92, 7.716, -7.472], [-5.751, 7.666, -7.485], [-1.865, 7.785, -7.393], [0.037, 7.712, -6.071], [-3.868, 3.862, -6.142], [-3.836, 7.684, -6.117], [-7.692, 3.838, -6.125], [-0.018, 3.833, -6.159], [0.0, 9.616, -4.76], [-3.846, 5.77, -4.76], [-3.846, 9.616, -4.76], [0.0, 1.923, -4.76], [0.0, 5.77, -4.76], [1.923, 5.77, -3.4], [-1.923, 1.923, -3.4], [-1.923, 5.77, -3.4], [-1.923, 9.616, -3.4], [-5.77, 5.77, -3.4], [1.923, 7.693, -2.04], [-1.923, 3.846, -2.04], [-1.923, 7.693, -2.04], [-5.77, 3.846, -2.04], [-5.77, 7.693, -2.04], [-3.846, 7.693, -0.68], [-7.693, 3.846, -0.68], [0.0, 3.846, -0.68], [0.0, 7.693, -0.68], [-3.846, 3.846, -0.68], [-3.846, 9.616, 0.68], [0.0, 1.923, 0.68], [0.0, 5.77, 0.68], [0.0, 9.616, 0.68], [-3.846, 5.77, 0.68], [-1.923, 5.77, 2.04], [-1.923, 9.616, 2.04], [-5.77, 5.77, 2.04], [1.923, 5.77, 2.04], [-1.923, 1.923, 2.04], [-1.923, 7.693, 3.4], [-5.77, 3.846, 3.4], [-5.77, 7.693, 3.4], [1.923, 7.693, 3.4], [-1.923, 3.846, 3.4], [0.0, 3.846, 4.76], [0.0, 7.693, 4.76], [-3.846, 3.846, 4.76], [-3.846, 7.693, 4.76], [-3.846, 11.539, 4.76], [-0.119, 5.78, 6.105], [0.018, 9.616, 6.14], [-3.729, 5.805, 6.166], [-3.861, 9.583, 6.129], [-0.009, 1.915, 6.056], [-5.786, 5.751, 7.347], [-1.82, 1.907, 7.518], [1.821, 5.707, 7.392], [-1.948, 9.432, 7.514], [-1.809, 5.593, 7.842], [-3.859, 6.855, 8.847], [-5.629, 3.876, 8.66], [1.887, 7.558, 8.84], [1.173, 3.797, 8.673], [-3.803, 2.033, 9.052], [-1.53, 7.656, 9.237], [-1.32, 3.58, 9.315], [0.279, 6.044, 9.782], [-3.581, 4.56, 9.798], [-4.876, 8.814, 9.989], [-3.683, 11.063, 9.842], [0.778, 3.987, 11.305], [-2.812, 9.029, 11.312], [-4.261, 6.657, 11.511], [-0.39, 1.57, 11.381], [-1.646, 5.663, 11.391], [-5.608, 4.188, 11.375], [2.082, 6.892, 11.477], [-0.291, 8.154, 11.442], [-2.752, 2.87, 11.485], [-6.176, 6.071, 13.34], [-4.901, 8.708, 13.35], [-3.54, 11.085, 13.38], [-2.281, 7.391, 13.375], [-4.88, 2.322, 13.364], [0.295, 6.009, 13.402], [-2.268, 0.983, 13.404], [-3.559, 4.744, 13.404], [-1.019, 3.636, 13.42], [-2.888, 9.156, 15.354], [-2.88, 2.765, 15.342], [0.958, 4.026, 15.354], [-1.692, 5.602, 15.336], [2.163, 6.847, 15.331], [-5.551, 4.284, 15.345], [-0.362, 8.017, 15.35], [-0.362, 1.596, 15.361], [-4.223, 6.727, 15.33], [-1.035, 3.612, 17.309], [-4.879, 8.728, 17.313], [-4.881, 2.309, 17.305], [-2.288, 7.366, 17.305], [1.552, 8.646, 17.305], [-6.129, 6.09, 17.312], [-3.543, 11.125, 17.317], [-3.544, 4.728, 17.299], [0.297, 6.016, 17.307], [-2.884, 9.133, 19.283], [-2.887, 2.754, 19.255], [0.95, 4.08, 19.286], [-1.719, 5.568, 19.29], [2.154, 6.857, 19.274], [-5.508, 4.276, 19.272], [-0.375, 7.992, 19.272], [-0.364, 1.61, 19.255], [-4.207, 6.726, 19.245]]}}, {"contact_face": "(010)", "contact_strains_percent": [-1.7, -3.6], "area_angstrom2": 74.0, "formula": "Al48Si79Ti32", "electron_barrier_eV": 0.41, "hole_barrier_eV": 0.71, "interface_energy_J_per_m2": 1.0, "rough_electron_barriers_at_the_semiconductors_upper_and_lower_faces_from_the_field_in_its_middle_eV": [0.52, 0.3], "depth_of_the_deepest_atom_whose_bonding_differs_from_the_bulks_angstrom": 4.2, "k_mesh": [4, 4, 1], "largest_force_eV_per_angstrom": 0.091, "relaxation_settled": true, "thickest_mixed_layer_angstrom": 2.6, "contact_atoms": 80, "contact_atoms_over_3.6_angstrom_from_the_semiconductors": 52, "structure_from_the_learned_potential": {"lattice_angstrom": [[3.846, 7.693, 0.0], [-7.693, 3.846, 0.0], [3.705, -0.02, 37.11]], "species": ["Ti", "Ti", "Ti", "Ti", "Ti", "Al", "Al", "Al", "Al", "Al", "Si", "Al", "Al", "Al", "Al", "Ti", "Ti", "Ti", "Ti", "Ti", "Si", "Si", "Si", "Si", "Ti", "Si", "Si", "Si", "Si", "Si", "Si", "Si", "Si", "Si", "Si", "Si", "Si", "Si", "Si", "Si", "Si", "Si", "Si", "Si", "Si", "Si", "Si", "Si", "Si", "Si", "Si", "Si", "Si", "Si", "Si", "Si", "Si", "Si", "Si", "Si", "Si", "Si", "Si", "Si", "Si", "Si", "Si", "Si", "Si", "Si", "Si", "Si", "Si", "Si", "Si", "Si", "Si", "Si", "Si", "Si", "Si", "Si", "Si", "Si", "Si", "Si", "Si", "Si", "Si", "Si", "Si", "Si", "Si", "Ti", "Si", "Si", "Si", "Si", "Si", "Ti", "Ti", "Ti", "Ti", "Ti", "Al", "Al", "Al", "Al", "Si", "Al", "Al", "Al", "Al", "Al", "Ti", "Ti", "Ti", "Ti", "Ti", "Al", "Al", "Al", "Al", "Al", "Al", "Al", "Al", "Al", "Al", "Ti", "Ti", "Ti", "Ti", "Ti", "Al", "Al", "Al", "Al", "Al", "Al", "Al", "Al", "Al", "Al", "Ti", "Ti", "Ti", "Ti", "Ti", "Al", "Al", "Al", "Al", "Al", "Al", "Al", "Al", "Al", "Al"], "cartesian_positions_angstrom": [[-2.097, 3.149, -13.696], [-4.388, 6.236, -13.698], [1.008, 5.498, -13.708], [-7.499, 3.948, -13.721], [-1.349, 8.538, -13.706], [1.346, 8.195, -13.543], [-4.016, 8.933, -13.542], [-1.684, 5.823, -13.503], [0.589, 2.809, -13.468], [-4.794, 3.542, -13.485], [-0.151, 7.078, -11.804], [-5.487, 7.788, -11.637], [-3.183, 4.565, -11.646], [-0.995, 1.606, -11.646], [-2.582, 10.165, -11.67], [2.372, 6.625, -11.468], [-2.718, 7.304, -11.4], [-5.919, 5.152, -11.363], [-3.716, 1.859, -11.243], [-0.406, 4.632, -11.147], [-3.933, 8.978, -9.843], [-4.024, 6.03, -9.71], [0.063, 2.634, -9.705], [-4.969, 3.456, -9.676], [-7.622, 3.848, -9.229], [-1.591, 8.735, -9.488], [-2.124, 1.851, -9.073], [1.556, 5.734, -9.074], [-1.785, 5.634, -9.007], [-5.848, 5.939, -8.382], [1.83, 7.648, -7.608], [-1.984, 3.743, -7.584], [-1.81, 7.529, -7.505], [1.878, 4.125, -7.355], [-5.712, 3.868, -7.393], [0.033, 7.686, -6.097], [-3.788, 3.831, -6.084], [-3.79, 7.72, -6.15], [-7.759, 3.814, -6.168], [-0.096, 3.863, -6.116], [0.0, 9.616, -4.76], [-3.846, 5.77, -4.76], [-3.846, 9.616, -4.76], [0.0, 1.923, -4.76], [0.0, 5.77, -4.76], [1.923, 5.77, -3.4], [-1.923, 1.923, -3.4], [-1.923, 5.77, -3.4], [-1.923, 9.616, -3.4], [-5.77, 5.77, -3.4], [1.923, 7.693, -2.04], [-1.923, 3.846, -2.04], [-1.923, 7.693, -2.04], [-5.77, 3.846, -2.04], [-5.77, 7.693, -2.04], [-3.846, 7.693, -0.68], [-7.693, 3.846, -0.68], [0.0, 3.846, -0.68], [0.0, 7.693, -0.68], [-3.846, 3.846, -0.68], [-3.846, 9.616, 0.68], [0.0, 1.923, 0.68], [0.0, 5.77, 0.68], [0.0, 9.616, 0.68], [-3.846, 5.77, 0.68], [-1.923, 5.77, 2.04], [-1.923, 9.616, 2.04], [-5.77, 5.77, 2.04], [1.923, 5.77, 2.04], [-1.923, 1.923, 2.04], [-1.923, 7.693, 3.4], [-5.77, 3.846, 3.4], [-5.77, 7.693, 3.4], [1.923, 7.693, 3.4], [-1.923, 3.846, 3.4], [0.0, 3.846, 4.76], [0.0, 7.693, 4.76], [-3.846, 3.846, 4.76], [-3.846, 7.693, 4.76], [-3.846, 11.539, 4.76], [-0.035, 5.761, 6.171], [-0.002, 9.617, 6.047], [-3.829, 5.761, 6.077], [-3.907, 9.624, 6.136], [-0.009, 1.922, 6.184], [-5.648, 6.254, 7.419], [-1.904, 9.462, 7.361], [-1.99, 5.727, 7.539], [-2.053, 1.934, 7.514], [1.874, 5.783, 7.625], [-2.182, 7.663, 8.887], [1.369, 7.732, 8.929], [-2.076, 3.84, 8.968], [0.022, 1.918, 9.057], [-5.626, 3.056, 9.261], [-4.715, 7.954, 9.135], [0.395, 4.512, 9.408], [-5.088, 5.404, 9.515], [-4.13, 10.894, 9.613], [-0.623, 6.485, 10.832], [-3.821, 3.779, 11.028], [-2.927, 9.184, 11.071], [-1.606, 0.856, 11.246], [-6.047, 7.033, 11.229], [-3.363, 6.498, 11.326], [-1.082, 3.564, 11.338], [2.016, 5.842, 11.372], [-6.564, 4.35, 11.452], [-0.321, 8.967, 11.516], [-1.841, 7.73, 13.21], [0.438, 4.718, 13.237], [-2.645, 2.414, 13.266], [-4.922, 5.431, 13.256], [-4.17, 10.822, 13.28], [-2.241, 5.061, 13.405], [-4.533, 8.134, 13.412], [0.849, 7.405, 13.43], [-5.341, 2.74, 13.448], [0.047, 2.004, 13.472], [-0.324, 8.916, 15.371], [-6.474, 4.3, 15.366], [-1.091, 3.546, 15.362], [-3.391, 6.601, 15.348], [1.989, 5.838, 15.357], [-1.478, 0.843, 15.375], [-3.786, 3.914, 15.358], [-6.083, 6.997, 15.355], [-0.7, 6.226, 15.342], [-3.014, 9.29, 15.358], [0.832, 7.374, 17.276], [-5.322, 2.761, 17.278], [0.066, 1.994, 17.276], [-2.239, 5.071, 17.275], [-4.545, 8.141, 17.274], [-2.629, 2.38, 17.471], [-4.933, 5.454, 17.466], [0.453, 4.685, 17.465], [-1.856, 7.76, 17.468], [-4.167, 10.838, 17.466], [-0.319, 8.916, 19.377], [-6.474, 4.303, 19.373], [-1.086, 3.534, 19.376], [-3.393, 6.608, 19.376], [1.99, 5.837, 19.374], [-1.475, 0.843, 19.564], [-3.778, 3.921, 19.569], [-6.087, 6.995, 19.568], [-0.699, 6.22, 19.568], [-3.012, 9.296, 19.565], [-2.626, 2.383, 21.483], [-4.932, 5.467, 21.483], [0.457, 4.679, 21.494], [-1.852, 7.761, 21.486], [-4.166, 10.841, 21.468], [0.059, 1.993, 21.49], [-2.236, 5.075, 21.495], [-4.541, 8.147, 21.498], [0.84, 7.371, 21.482], [-5.319, 2.767, 21.467]]}, "structure_relaxed_in_r2scan": {"lattice_angstrom": [[3.846, 7.693, 0.0], [-7.693, 3.846, 0.0], [3.693, -0.016, 37.118]], "species": ["Ti", "Ti", "Ti", "Ti", "Ti", "Al", "Al", "Al", "Al", "Al", "Si", "Al", "Al", "Al", "Al", "Ti", "Ti", "Ti", "Ti", "Ti", "Si", "Si", "Si", "Si", "Ti", "Si", "Si", "Si", "Si", "Si", "Si", "Si", "Si", "Si", "Si", "Si", "Si", "Si", "Si", "Si", "Si", "Si", "Si", "Si", "Si", "Si", "Si", "Si", "Si", "Si", "Si", "Si", "Si", "Si", "Si", "Si", "Si", "Si", "Si", "Si", "Si", "Si", "Si", "Si", "Si", "Si", "Si", "Si", "Si", "Si", "Si", "Si", "Si", "Si", "Si", "Si", "Si", "Si", "Si", "Si", "Si", "Si", "Si", "Si", "Si", "Si", "Si", "Si", "Si", "Si", "Si", "Si", "Si", "Ti", "Si", "Si", "Si", "Si", "Si", "Ti", "Ti", "Ti", "Ti", "Ti", "Al", "Al", "Al", "Al", "Si", "Al", "Al", "Al", "Al", "Al", "Ti", "Ti", "Ti", "Ti", "Ti", "Al", "Al", "Al", "Al", "Al", "Al", "Al", "Al", "Al", "Al", "Ti", "Ti", "Ti", "Ti", "Ti", "Al", "Al", "Al", "Al", "Al", "Al", "Al", "Al", "Al", "Al", "Ti", "Ti", "Ti", "Ti", "Ti", "Al", "Al", "Al", "Al", "Al", "Al", "Al", "Al", "Al", "Al"], "cartesian_positions_angstrom": [[-2.082, 3.144, -13.711], [-4.371, 6.235, -13.725], [1.02, 5.501, -13.739], [-7.492, 3.943, -13.714], [-1.339, 8.527, -13.729], [1.351, 8.192, -13.539], [-4.002, 8.927, -13.545], [-1.675, 5.814, -13.494], [0.606, 2.802, -13.462], [-4.783, 3.54, -13.464], [-0.141, 7.075, -11.845], [-5.464, 7.776, -11.646], [-3.166, 4.548, -11.655], [-1.005, 1.59, -11.627], [-2.566, 10.159, -11.642], [2.376, 6.598, -11.471], [-2.692, 7.279, -11.373], [-5.945, 5.17, -11.314], [-3.718, 1.825, -11.181], [-0.362, 4.674, -11.102], [-3.912, 8.993, -9.817], [-4.021, 5.992, -9.711], [0.02, 2.667, -9.676], [-4.976, 3.444, -9.657], [-7.669, 3.911, -9.244], [-1.578, 8.709, -9.451], [-2.158, 1.845, -9.038], [1.496, 5.758, -9.082], [-1.737, 5.672, -8.995], [-5.853, 5.909, -8.393], [1.81, 7.644, -7.581], [-1.979, 3.758, -7.59], [-1.832, 7.529, -7.468], [1.88, 4.121, -7.393], [-5.714, 3.858, -7.382], [0.016, 7.692, -6.085], [-3.784, 3.842, -6.087], [-3.814, 7.718, -6.145], [-7.768, 3.806, -6.169], [-0.083, 3.867, -6.127], [0.0, 9.616, -4.76], [-3.846, 5.77, -4.76], [-3.846, 9.616, -4.76], [0.0, 1.923, -4.76], [0.0, 5.77, -4.76], [1.923, 5.77, -3.4], [-1.923, 1.923, -3.4], [-1.923, 5.77, -3.4], [-1.923, 9.616, -3.4], [-5.77, 5.77, -3.4], [1.923, 7.693, -2.04], [-1.923, 3.846, -2.04], [-1.923, 7.693, -2.04], [-5.77, 3.846, -2.04], [-5.77, 7.693, -2.04], [-3.846, 7.693, -0.68], [-7.693, 3.846, -0.68], [0.0, 3.846, -0.68], [0.0, 7.693, -0.68], [-3.846, 3.846, -0.68], [-3.846, 9.616, 0.68], [0.0, 1.923, 0.68], [0.0, 5.77, 0.68], [0.0, 9.616, 0.68], [-3.846, 5.77, 0.68], [-1.923, 5.77, 2.04], [-1.923, 9.616, 2.04], [-5.77, 5.77, 2.04], [1.923, 5.77, 2.04], [-1.923, 1.923, 2.04], [-1.923, 7.693, 3.4], [-5.77, 3.846, 3.4], [-5.77, 7.693, 3.4], [1.923, 7.693, 3.4], [-1.923, 3.846, 3.4], [0.0, 3.846, 4.76], [0.0, 7.693, 4.76], [-3.846, 3.846, 4.76], [-3.846, 7.693, 4.76], [-3.846, 11.539, 4.76], [-0.025, 5.757, 6.172], [-0.001, 9.617, 6.039], [-3.835, 5.769, 6.1], [-3.9, 9.626, 6.125], [-0.033, 1.91, 6.162], [-5.697, 6.356, 7.392], [-1.9, 9.464, 7.338], [-1.973, 5.71, 7.55], [-2.053, 1.903, 7.494], [1.9, 5.748, 7.614], [-2.068, 7.681, 8.886], [1.311, 7.692, 8.909], [-2.125, 3.801, 8.954], [0.046, 1.926, 9.054], [-5.632, 3.116, 9.203], [-4.658, 8.002, 9.184], [0.405, 4.509, 9.378], [-5.064, 5.463, 9.493], [-4.125, 10.91, 9.569], [-0.586, 6.535, 10.744], [-3.824, 3.762, 10.991], [-2.906, 9.178, 11.024], [-1.605, 0.855, 11.249], [-6.046, 7.038, 11.232], [-3.338, 6.494, 11.332], [-1.079, 3.578, 11.318], [2.033, 5.834, 11.369], [-6.565, 4.354, 11.414], [-0.316, 8.972, 11.536], [-1.828, 7.728, 13.191], [0.445, 4.728, 13.234], [-2.647, 2.424, 13.256], [-4.908, 5.42, 13.253], [-4.167, 10.83, 13.281], [-2.235, 5.066, 13.445], [-4.529, 8.121, 13.423], [0.857, 7.419, 13.446], [-5.336, 2.737, 13.462], [0.045, 2.017, 13.468], [-0.32, 8.921, 15.379], [-6.474, 4.302, 15.362], [-1.09, 3.55, 15.37], [-3.385, 6.598, 15.349], [1.995, 5.841, 15.353], [-1.472, 0.845, 15.377], [-3.786, 3.918, 15.364], [-6.085, 6.998, 15.354], [-0.692, 6.233, 15.34], [-3.009, 9.291, 15.357], [0.833, 7.376, 17.273], [-5.324, 2.769, 17.278], [0.069, 1.998, 17.276], [-2.241, 5.076, 17.282], [-4.538, 8.144, 17.269], [-2.63, 2.382, 17.483], [-4.932, 5.457, 17.47], [0.457, 4.688, 17.469], [-1.852, 7.764, 17.478], [-4.169, 10.845, 17.469], [-0.319, 8.919, 19.379], [-6.475, 4.302, 19.373], [-1.086, 3.538, 19.384], [-3.392, 6.609, 19.378], [1.99, 5.84, 19.368], [-1.478, 0.854, 19.577], [-3.775, 3.92, 19.576], [-6.089, 6.993, 19.576], [-0.699, 6.222, 19.576], [-3.007, 9.294, 19.567], [-2.628, 2.385, 21.497], [-4.93, 5.467, 21.489], [0.457, 4.673, 21.498], [-1.851, 7.759, 21.495], [-4.164, 10.841, 21.463], [0.061, 1.996, 21.496], [-2.24, 5.072, 21.507], [-4.539, 8.148, 21.501], [0.842, 7.369, 21.483], [-5.315, 2.768, 21.47]]}}], "notes_on_the_results": {"notes": ["the chemical potentials given are in the middle of the range that the two crystals allow; the search could add or remove atoms at those, as if from a reservoir, and the interface energy includes what that gained; had the two crystals been their only source, with pure elements left over, the same cells would give about 1.5 J/m², or less if those elements reacted in turn", "at electron barriers under 0.11 eV the Fermi level is inside r²SCAN's own conduction band, whose electrons may hold the barrier up", "in 2 of its 4 cells the two crystals have mixed, so the interface isn't abrupt: the barrier there is that of the mixed layer found, and not of the contact's own crystal and face, and the interface energy includes the heat of that reaction, as far as this thin cell and short search let it go"]}, "run_times": ["structure search with the learned potential PET-MAD, 4 runs (136 to 196 atoms): 570 to 1,329 s each on 16 vCPUs (AMD EPYC, Intel Xeon).", "r²SCAN relaxation in our DFT code, 4 runs (136 to 196 atoms): 92 to 138 s each on 16 vCPUs (AMD EPYC, Intel Xeon).", "r²SCAN single point in our DFT code (136 atoms): 316 s on 16 vCPUs (Intel Xeon).", "r²SCAN single point in our DFT code, 3 runs (148 to 196 atoms): 93 to 179 s each on 16 vCPUs (AMD EPYC, Intel Xeon)."]}